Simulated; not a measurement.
{"formula": "AuInSe2", "space_group": "P-42_1m", "property": "band gap's change with temperature", "method": {"name": "the non-adiabatic theory of Allen, Heine and Cardona, with r²SCAN's electrons and harmonic phonons from displaced atoms in a supercell", "program": "VASP 6.6.1, with our DFT code for the Born charges and the electronic permittivity; UPET 0.3.1 for the learned potentials; phonopy 4.13.0 to test the phonons; and our own scripts for the force constants, the longest polar waves and Fröhlich's estimate", "known_error": "In our tests on tetrahedral group IV, III–V and II–VI semiconductors, 12 slopes near 300 K were typically 12% off measurement, mostly too gentle, and 15 zero-point shifts 40% off (most against the values in Miglio et al., arXiv:2011.12765), mostly too large in size, but other crystals may err far more: in LiH the method missed nearly all of the gap's measured fall from 0 to 300 K."}, "notes": ["Each shift, and each change of the cell, is from the static crystal, whose atoms are at rest. A band edge's shift is positive upward in energy. The edges' wave vectors are the ground state's, and a real or warm crystal may order its valleys otherwise. Excitons, spin–orbit coupling and the phonons' anharmonicity are left out.", "Any expansion would have been doubtful here, as the learned potential that gives it has no dispersion, which layers, chains and molecules need.", "The phonons were calculated in one supercell, of 64 atoms and with one wave vector for its electrons, and interpolated to a mesh of 14×14×16, with a correction for longer polar waves.", "A broadening of the levels by 20 meV leaves the polar phonons' part of the slope unsure by about 20%, and usually too steep.", "The interpolation has the atoms' dipoles but not their quadrupoles, which overstates the piezoelectric coupling to sound, and can steepen the gap's fall by a few hundredths of a meV/K.", "With Au, spin–orbit coupling can change an edge and its shift.", "The vibrations are calculated without rVV10, in the cell that was relaxed with it.", "In our tests on layered HfS₂ and MoSe₂, the gap's fall from 0 to 300 K at a fixed lattice was a fifth and a half of the measured one (PMC9502516 and PMC8978178), and the expansion made both misses larger.", "Fröhlich's binding, αħω, is what the field of the polar phonons alone would give a carrier at its band edge, and is only for comparison. Its mass is the square of the mean of √m over directions and over the edge's bands, a polar phonon's energy from the edge.", "A band edge's k is in the reciprocal vectors of the cell that is given.", "The remaining notes are on the crystal's structure and ground state.", "The gap in r²SCAN+rVV10 is typically 20 to 30% too narrow, by our tests.", "With spin–orbit coupling a gap in r²SCAN+rVV10 is usually too narrow, so it needn't be nearer the real one than the gap without."], "caution": "Some of these results are doubtful; see the notes after them.", "values": {"slope_at_300_K_meV_per_K": null, "zero_point_shift_meV": null, "shift_at_300_K_meV": null, "change_from_0_to_300_K_meV": null, "band_gap_at_300_K_in_r²SCAN+rVV10_eV": null, "by_vibrations_at_a_fixed_lattice": {"slope_at_300_K_meV_per_K": -0.9, "zero_point_shift_meV": -78, "shift_at_300_K_meV": -304}, "valence_edge_at_a_fixed_lattice": {"at": "a point near k = (0.43, 0, 0.5)", "slope_at_300_K_meV_per_K": 0.4, "zero_point_shift_meV": 38, "shift_at_300_K_meV": 138}, "conduction_edge_at_a_fixed_lattice": {"at": "a point near k = (0, 0, 0.13)", "slope_at_300_K_meV_per_K": -0.5, "zero_point_shift_meV": -40, "shift_at_300_K_meV": -166}, "frohlich_coupling": {"hole": 1.7, "electron": 1.1}, "frohlich_binding_meV": {"hole": 25, "electron": 16}, "frohlich_mass_m_e": {"hole": 1.6, "electron": 0.61}, "mean_electronic_permittivity": 7.5, "mean_static_permittivity": 11.2, "mean_polar_phonon_meV": 14, "mean_phonon_meV": 15, "rms_displacement_along_one_axis_pm": {"Se": {"0 K": 4.6, "300 K": 13.7}, "In": {"0 K": 4.5, "300 K": 14.3}, "Au": {"0 K": 4.3, "300 K": 15.0}}}, "structure": {"cell": {"a": 5.818, "c": 6.338}, "sites": [["Au", "2c", 0, 0.5, 0.3031], ["In", "2a", 0, 0, 0], ["Se", "4e", 0.2077, 0.7077, 0.742]], "relaxed_in": "r²SCAN+rVV10", "starting_structure": "a calculated one from the Alexandria database"}, "ground_state": {"method": "r²SCAN+rVV10", "program": "our DFT code", "energy_above_hull_meV_per_atom": 23, "band_gap_eV": 1.92, "band_gap_with_spin_orbit_eV": 1.77, "magnetic_order": "none"}, "notes_on_the_results": {"notes": ["The thermal expansion is left out, since in the learned potential PET-OMAD, which relaxes the structure in place of DFT, some modes change so steeply with strain that the approximation fails by 300 K, as it does near a soft mode or in a very anharmonic crystal.", "Taken at face value it gives a mean linear coefficient of 28.8 × 10⁻⁶/K.", "Without the expansion there are no totals, and the values at a fixed lattice aren't those of a real crystal.", "Halving that mesh moves the shifts at 0 and 300 K by 9 and 8 meV, and the slope by 0.07 meV/K.", "In VASP's runs for the vibrations, the gap between the wave vectors of the ground state's edges is 1.94 eV before any shift.", "The modes that slide and bend the layers are therefore rough, and so is the slope, which they feed.", "The remaining notes are on the crystal's structure and ground state.", "Another structure of this formula, one from OQMD in space group I-42m, lies 7 meV per atom below the crystal."]}, "run_times": {"this_property": ["Our DFT code, r²SCAN single point (8 atoms, 5×5×5 k-mesh): 7 s on 4 vCPUs (Intel Xeon).", "Our DFT code, r²SCAN DFPT permittivity and Born charges with their ground state (8 atoms, 5×5×5 k-mesh, further k-points of its own for the field's response): 12 s on 16 vCPUs (AMD EPYC).", "The learned potential PET-OMAD, relaxation, and quasi-harmonic phonons in supercells (8-atom unit cell): 2.2 min on 4 vCPUs (AMD EPYC).", "Our DFT code, r²SCAN+rVV10 single point with band energies, 7 runs (8 atoms, 48 k-points): from 7 s (bands at 1 k-point) to 12 s (bands at 10 k-points) on 4 vCPUs (Intel Xeon), summing to 66 s."]}}